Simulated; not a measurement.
{"formula": "ZrNb3Ru4", "space_group": "Pmmm", "property": "optical response and colour of a metal", "method": {"name": "r²SCAN", "program": "dft", "known_error": "In our tests on 21 metals, its reflectance near 633 nm missed the measured one by 4 percentage points in the median, but by 19 to 28 in copper, TiN and AuAl₂, and in an earlier test by 38 in VN."}, "notes": ["The spectrum is that of independent particles, without local fields or spin–orbit coupling. The free electrons' damping isn't calculated, but taken as 0.1 eV. The transitions between bands are smeared by 0.1 eV, and their lifetimes, which would smooth peaks and dips, are left out.", "A reflectance is a flat surface's at normal incidence, and the colour is that of its mirror reflection in daylight. They and ε are means over polarisations. The film is free-standing and has that mean ε, and the sunlight is AM1.5G. The sphere is far smaller than the wavelength, and a value for a range is a mean over photon energy. The dip is the lowest clear local minimum from 390 to 750 nm, and its place is only rough.", "These are the figures of the magnetic order that is given, and can change much with that order. The plasma energy and colour can be far off if the moments are false.", "The lowest plasmon is taken as the first energy at which ε₁ rises through zero with an ε₂ under 2, or under 5 if that zero is sharp. The strongest peak of energy loss can lie far higher. Over 8 eV ε₁ often grazes zero, so the plasmon can be many eV wide, and another zero could have counted. Its energy hasn't been tested against measurement."], "caution": "The crystal's structure or ground state is in some doubt; see the notes after the results.", "structure": {"cell": {"a": 3.164, "b": 4.527, "c": 9.041}, "sites": [["Zr", "1a", 0, 0, 0], ["Nb", "1c", 0, 0, 0.5], ["Nb", "2r", 0, 0.5, 0.254], ["Ru", "1f", 0.5, 0.5, 0], ["Ru", "1h", 0.5, 0.5, 0.5], ["Ru", "2s", 0.5, 0, 0.2571]], "relaxed_in": "r²SCAN", "starting_structure": "a calculated one from the Alexandria database"}, "values": {"unscreened_plasma_energy_of_free_electrons_eV": 5.15, "least_unscreened_plasma_energy_over_polarisations_eV": 4.36, "polarisation_of_plasmon_and_onset": "along a", "lowest_plasmon_eV": 11.28, "interband_onset_eV": null, "reflectance_percent": {"450 nm": 59, "550 nm": 55, "633 nm": 51, "650 nm": 51}, "permittivity_at_633_nm": {"ε1": 13, "ε2": 23}, "dip_in_reflectance": {"wavelength_nm": 720, "reflectance_percent": 50}, "interband_ε2": {"0.5 eV": 84, "0.75 eV": 40, "1 eV": 26, "1.25 eV": 21, "1.5 eV": 20, "2 eV": 23, "3 eV": 29, "5 eV": 17}, "colour_CIELAB": {"L*": 79, "a*": -1, "b*": -4, "C*": 4}, "sunlight_absorbed_by_an_opaque_piece_percent": 40, "daylight_through_a_10_nm_film_percent": 15, "width_of_hyperbolic_range_eV": 0.0, "absorption_of_a_small_sphere_in_water_um2_per_um3": {"400 to 700 nm": 7.7, "700 to 1350 nm": 5.6}, "mean_interband_ε2_from_800_to_2500_nm": 33}, "ground_state": {"method": "r²SCAN", "program": "dft", "energy_above_hull_meV_per_atom": 81, "magnetic_order": "ferromagnetic"}, "notes_on_the_results": {"notes": ["The free electrons' plasma energy is 5.15 eV (5.6 along a, 5.4 along b and 4.4 along c). The plasmon is given for light polarised along a, where the crystal conducts best. That polarisation's ε₁ first rises through zero at 1.39 eV, but with an ε₂ of 21 that is too damped to count as a plasmon. The lowest zero that is sharp, or has little loss, is the plasmon at 11.28 eV.", "Up to 8 eV, the mean ε₂ of the transitions between bands has a local peak of 32 at 2.6 eV. For light polarised along a, the ε₂ of the transitions between bands is already over 1 at 0.3 eV, the lowest energy that is looked at, so no onset is given. A clear window, in which it stays under 1 just above the plasmon, is looked for only where the plasmon lies under 5 eV.", "The absorption of a small sphere of it in water has no strong, clear peak between 0.5 and 5 eV, but rises to 30 μm² per μm³ by 5 eV. The sphere's plasmon needs ε₁ near −3.5 and a small ε₂.", "From 2.95 eV to 3.05 eV, ε₁ is negative for one polarisation and positive for another. But to count as hyperbolic it has to be larger in size than ε₂ in both, and no such range is 0.05 eV wide. Within that stretch it comes nearest at 2.99 eV, where ε is 0.90 + 29i along a, −0.34 + 29i along b and −0.84 + 31i along c.", "The remaining notes are on the crystal's structure and ground state.", "DFT often gives a metal weak moments that the real one lacks, so this one's may not be real.", "The ground state leaves out spin–orbit coupling, which is strong on Ru, and can change or remove the moments, and with them the order and any gap."]}, "run_times": {"this_property": ["r²SCAN single point with independent-particle optics (8 atoms, 640 k-points, 320-point k-mesh for the optics, 143 bands, k·p interpolation between the k-points, spin-polarised): 69 s on 16 vCPUs (AMD EPYC)."]}}